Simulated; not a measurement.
{"material": "amorphous Al₀.₇Zr₀.₃O₁N₀.₄₃ on GaN", "family": "amorphous insulators on GaN and silicon carbide", "design": {"channel": "GaN", "host": "Al", "guest": "Zr", "share": 0.3, "nitrogen": 0.3}, "what": "one cell of amorphous Al₀.₇Zr₀.₃O₁N₀.₄₃", "formula": "Al35Zr15N21O51", "method": "Quenched from the melt with the learned potential PET-MAD, which also gave the vibrations, and relaxed with its cell in r²SCAN (our DFT code). The gap with vibrations is from one snapshot, so its difference from the gap at rest is noisy. A gap is at Γ. It passes over one filled level for every 20 anions, and up to as many empty ones that are spread over fewer than ten atoms. The optical permittivity is from r²SCAN in VASP.", "check_against_measurements": {"summary": "Barriers for holes were compared with 18 photoemission values from three groups, mostly of simple oxides on GaN. A change of insulator within one group's values was 0.63 eV off, against 1.03 eV for predicting no change, but among the metal oxides alone it was hardly better than predicting no change. Barriers for electrons failed the same check (1.6 eV off, no better than no change), and oxynitrides, the interface's own dipole and the other properties are unchecked.", "properties": {"barrier for holes": {"bar": "missed, with an error in a change of 0.63 eV, where 0.5 was allowed and predicting no change gives 1.03", "least_change_taken_as_resolved": "0.65 eV"}}, "failed": {"barrier for electrons": "an error in a change of 1.63 eV, against a bar of 0.50 and 1.60 for predicting no change"}}, "known_limit": "Against 12 measured cases on GaN and SiC, ten of this method's conduction edges were within about 0.8 eV, as often high as low. MgO's was about 3 eV too low, and that of an oxide of Al and Ti 1.5 eV too high. So a change in the barrier for electrons between insulators was no better than predicting none.", "caveats": ["By our own rule, a cell is partly crystallised if its cations' strongest Bragg peak is over half a perfect crystal's. Glassy ones have 0.15 to 0.4 of it, and some lie between.", "The hybrid's gaps of these glasses can miss those of real films by about 2 eV either way. Silica's is 9.9 eV against a measured 8.9 (Afanas'ev and Stesmans, 2000), and MgO's barriers on GaN are 2.3 eV for holes and 0.1 for electrons, against a measured 1.2 and 2.8 (Supardan and colleagues, 2019)."], "quench_ps": 13.8, "partly_crystallised": false, "density_g_cm3": 3.854, "optical_permittivity_zz": 3.989, "gap_ev": {"r2scan": 3.44, "hse06": 4.341, "dielectric_dependent_pbe0": 5.103, "dielectric_dependent_pbe0_with_vibrations": 4.981}, "cations": {"Al": {"anions_around": 4.229, "median_bond_angstrom": 1.842}, "Zr": {"anions_around": 6.133, "median_bond_angstrom": 2.155}}, "largest_force_left_ev_angstrom": 0.019, "structure_from_learned_potential": {"lattice_angstrom": [[11.366, 0.0, 0.0], [0.0, 11.366, 0.0], [0.0, 0.0, 11.366]], "sites_fractional": [["Zr", 0.1569, 0.9126, 0.3966], ["O", 0.2778, 0.5792, 0.2255], ["N", 0.5418, 0.5031, 0.14], ["O", 0.5993, 0.28, 0.7229], ["Al", 0.9201, 0.6324, 0.7297], ["O", 0.391, 0.9834, 0.0166], ["O", 0.7897, 0.4566, 0.0383], ["Al", 0.6619, 0.8093, 0.3009], ["Al", 0.3219, 0.0654, 0.2195], ["Zr", 0.7806, 0.9113, 0.7847], ["O", 0.4473, 0.7217, 0.5432], ["O", 0.6616, 0.7063, 0.4264], ["O", 0.4555, 0.5833, 0.3595], ["Al", 0.7766, 0.7903, 0.0367], ["O", 0.5909, 0.7702, 0.7606], ["Al", 0.5709, 0.4341, 0.7001], ["N", 0.5272, 0.2627, 0.0098], ["Zr", 0.2832, 0.6065, 0.4123], ["N", 0.452, 0.9395, 0.6295], ["Al", 0.4596, 0.7866, 0.6884], ["O", 0.6911, 0.0674, 0.7881], ["N", 0.2474, 0.1592, 0.0955], ["O", 0.2372, 0.5878, 0.5959], ["Al", 0.548, 0.6158, 0.4768], ["O", 0.4788, 0.1172, 0.8326], ["N", 0.9393, 0.8177, 0.0327], ["Al", 0.6715, 0.6698, 0.8386], ["O", 0.9276, 0.6876, 0.4004], ["O", 0.1056, 0.2992, 0.2667], ["N", 0.4524, 0.1649, 0.2466], ["Al", 0.4556, 0.878, 0.1187], ["Al", 0.4799, 0.2755, 0.3628], ["O", 0.3693, 0.9216, 0.2443], ["O", 0.2228, 0.9363, 0.8281], ["Al", 0.0364, 0.7062, 0.1098], ["Al", 0.111, 0.1653, 0.2006], ["O", 0.9178, 0.1917, 0.4885], ["N", 0.9763, 0.2518, 0.7348], ["Al", 0.0108, 0.9403, 0.1193], ["O", 0.3313, 0.7298, 0.7741], ["Zr", 0.8187, 0.027, 0.4599], ["Zr", 0.2766, 0.9939, 0.6618], ["N", 0.3525, 0.3792, 0.3862], ["O", 0.0001, 0.9617, 0.4584], ["Al", 0.893, 0.7909, 0.2918], ["N", 0.0644, 0.3735, 0.9954], ["Zr", 0.6063, 0.0751, 0.9709], ["O", 0.7802, 0.3023, 0.8565], ["Al", 0.0197, 0.3881, 0.826], ["O", 0.8065, 0.6337, 0.6069], ["Al", 0.5477, 0.6549, 0.0933], ["Al", 0.9329, 0.421, 0.1076], ["O", 0.5821, 0.9844, 0.1303], ["O", 0.4284, 0.7409, 0.0239], ["O", 0.1448, 0.1349, 0.8928], ["N", 0.7428, 0.1197, 0.3102], ["Al", 0.1851, 0.3617, 0.3799], ["Al", 0.3117, 0.6948, 0.9332], ["O", 0.3427, 0.1595, 0.6617], ["O", 0.3062, 0.3047, 0.9083], ["O", 0.5477, 0.768, 0.2019], ["N", 0.793, 0.8759, 0.3741], ["O", 0.7161, 0.9113, 0.9576], ["O", 0.7757, 0.3627, 0.5798], ["Al", 0.035, 0.1109, 0.7906], ["Zr", 0.0104, 0.8995, 0.6342], ["O", 0.658, 0.5161, 0.81], ["N", 0.0517, 0.7336, 0.7385], ["O", 0.0367, 0.8318, 0.237], ["Zr", 0.3512, 0.3121, 0.5771], ["Zr", 0.0703, 0.8316, 0.8976], ["O", 0.7022, 0.1101, 0.5722], ["Al", 0.3939, 0.2516, 0.1053], ["Al", 0.8303, 0.1585, 0.1752], ["Al", 0.7984, 0.7535, 0.4996], ["N", 0.1595, 0.6947, 0.0046], ["O", 0.9127, 0.5065, 0.8318], ["O", 0.6669, 0.6815, 0.9939], ["N", 0.1258, 0.5115, 0.4117], ["Zr", 0.7834, 0.2319, 0.7004], ["O", 0.4916, 0.2166, 0.5069], ["O", 0.8711, 0.4653, 0.3997], ["Al", 0.2913, 0.4375, 0.8238], ["Al", 0.8471, 0.4954, 0.5497], ["O", 0.5779, 0.5024, 0.5674], ["Al", 0.4101, 0.4847, 0.2388], ["Zr", 0.5378, 0.1062, 0.6578], ["O", 0.6183, 0.3384, 0.3137], ["N", 0.8518, 0.3168, 0.2089], ["O", 0.1367, 0.9453, 0.0369], ["Zr", 0.1934, 0.5112, 0.0853], ["O", 0.8172, 0.7246, 0.8225], ["N", 0.8306, 0.8754, 0.6093], ["N", 0.9552, 0.969, 0.806], ["O", 0.7357, 0.1559, 0.0557], ["N", 0.4152, 0.398, 0.7335], ["O", 0.9733, 0.0877, 0.1581], ["O", 0.9822, 0.5132, 0.6222], ["N", 0.1855, 0.8511, 0.5813], ["Al", 0.2021, 0.7174, 0.6743], ["Al", 0.1253, 0.4739, 0.5863], ["Al", 0.4591, 0.2723, 0.8563], ["Al", 0.2489, 0.0263, 0.9672], ["N", 0.1645, 0.3146, 0.5401], ["O", 0.3073, 0.5395, 0.9367], ["O", 0.1743, 0.0534, 0.2842], ["O", 0.098, 0.0761, 0.6444], ["N", 0.0095, 0.5585, 0.173], ["O", 0.3002, 0.0064, 0.4604], ["O", 0.5709, 0.9409, 0.3657], ["Al", 0.0423, 0.2181, 0.5839], ["Al", 0.1786, 0.256, 0.9808], ["O", 0.1521, 0.4401, 0.7566], ["O", 0.3244, 0.3877, 0.137], ["Al", 0.5909, 0.0641, 0.2641], ["Zr", 0.7868, 0.3001, 0.3779], ["Al", 0.7794, 0.4483, 0.8857], ["Al", 0.9889, 0.552, 0.3402], ["Zr", 0.4211, 0.8815, 0.4377], ["Zr", 0.6494, 0.3643, 0.1213], ["O", 0.7782, 0.7565, 0.1903], ["O", 0.2716, 0.7761, 0.3791]]}, "structure_after_r2scan": {"lattice_angstrom": [[11.261, -0.151, -0.171], [-0.151, 11.503, 0.047], [-0.171, 0.047, 11.39]], "sites_fractional": [["Zr", 0.1524, 0.9129, 0.3993], ["O", 0.2755, 0.5801, 0.2268], ["N", 0.5378, 0.5099, 0.1491], ["O", 0.6069, 0.2803, 0.7014], ["Al", 0.9199, 0.631, 0.7278], ["O", 0.3606, 0.9819, 0.0491], ["O", 0.7887, 0.4548, 0.0329], ["Al", 0.6633, 0.8088, 0.3035], ["Al", 0.3264, 0.0484, 0.1971], ["Zr", 0.7714, 0.9045, 0.7768], ["O", 0.4494, 0.7285, 0.543], ["O", 0.6614, 0.7037, 0.4268], ["O", 0.451, 0.5869, 0.3645], ["Al", 0.7733, 0.7888, 0.0375], ["O", 0.5941, 0.7655, 0.7589], ["Al", 0.5718, 0.4301, 0.7033], ["N", 0.5278, 0.2713, 0.0221], ["Zr", 0.2815, 0.613, 0.4133], ["N", 0.4535, 0.9417, 0.6372], ["Al", 0.4592, 0.7889, 0.6896], ["O", 0.6905, 0.0617, 0.784], ["N", 0.2419, 0.1646, 0.0968], ["O", 0.2354, 0.5972, 0.5954], ["Al", 0.5451, 0.6195, 0.4832], ["O", 0.4858, 0.1249, 0.843], ["N", 0.936, 0.8134, 0.0332], ["Al", 0.6726, 0.6645, 0.8393], ["O", 0.935, 0.6835, 0.4002], ["O", 0.1055, 0.2767, 0.2864], ["N", 0.4505, 0.1582, 0.2437], ["Al", 0.4548, 0.8747, 0.1232], ["Al", 0.4779, 0.2667, 0.3605], ["O", 0.3843, 0.9175, 0.2564], ["O", 0.2207, 0.9423, 0.8326], ["Al", 0.0378, 0.7071, 0.1101], ["Al", 0.1177, 0.1551, 0.2068], ["O", 0.9153, 0.1926, 0.4951], ["N", 0.9804, 0.2543, 0.7305], ["Al", 0.0051, 0.9384, 0.1226], ["O", 0.3295, 0.7366, 0.7739], ["Zr", 0.8138, 0.026, 0.453], ["Zr", 0.2781, 0.995, 0.6645], ["N", 0.3578, 0.3737, 0.3841], ["O", 0.9993, 0.9704, 0.4595], ["Al", 0.8945, 0.7839, 0.2917], ["N", 0.0623, 0.3774, 0.9959], ["Zr", 0.6265, 0.0743, 0.9659], ["O", 0.7847, 0.3006, 0.8426], ["Al", 0.0205, 0.3899, 0.8227], ["O", 0.8079, 0.6303, 0.6019], ["Al", 0.5448, 0.6578, 0.0943], ["Al", 0.9331, 0.4213, 0.1047], ["O", 0.5803, 0.987, 0.1226], ["O", 0.4276, 0.7476, 0.0223], ["O", 0.1368, 0.1399, 0.8955], ["N", 0.7449, 0.1203, 0.3033], ["Al", 0.1898, 0.3585, 0.3839], ["Al", 0.3076, 0.6997, 0.9306], ["O", 0.3494, 0.1597, 0.6633], ["O", 0.3006, 0.3087, 0.9144], ["O", 0.549, 0.7692, 0.2015], ["N", 0.8013, 0.8708, 0.3733], ["O", 0.715, 0.9077, 0.9544], ["O", 0.7768, 0.3678, 0.5647], ["Al", 0.0301, 0.1114, 0.7887], ["Zr", 0.0063, 0.9029, 0.6351], ["O", 0.6602, 0.5131, 0.8099], ["N", 0.0487, 0.7367, 0.7378], ["O", 0.0371, 0.8282, 0.2372], ["Zr", 0.3628, 0.3124, 0.5777], ["Zr", 0.0612, 0.8327, 0.8976], ["O", 0.7037, 0.1077, 0.5692], ["Al", 0.3898, 0.255, 0.1137], ["Al", 0.8367, 0.1621, 0.1739], ["Al", 0.8003, 0.7519, 0.4988], ["N", 0.1579, 0.697, 0.0033], ["O", 0.9145, 0.5056, 0.8277], ["O", 0.6624, 0.6797, 0.9926], ["N", 0.1294, 0.5054, 0.4113], ["Zr", 0.7895, 0.2362, 0.6821], ["O", 0.49, 0.2082, 0.5029], ["O", 0.8714, 0.4671, 0.3904], ["Al", 0.2947, 0.4392, 0.8272], ["Al", 0.8526, 0.4993, 0.5392], ["O", 0.5571, 0.501, 0.572], ["Al", 0.4059, 0.4843, 0.2472], ["Zr", 0.5406, 0.1096, 0.6617], ["O", 0.6183, 0.3337, 0.3126], ["N", 0.8532, 0.3188, 0.2069], ["O", 0.1214, 0.9499, 0.0322], ["Zr", 0.1934, 0.5164, 0.0813], ["O", 0.8182, 0.7208, 0.8196], ["N", 0.826, 0.8728, 0.6066], ["N", 0.9505, 0.9673, 0.8007], ["O", 0.7599, 0.1492, 0.0413], ["N", 0.4202, 0.3904, 0.7469], ["O", 0.9736, 0.0833, 0.1649], ["O", 0.9861, 0.5146, 0.6187], ["N", 0.1802, 0.856, 0.584], ["Al", 0.1966, 0.7224, 0.6732], ["Al", 0.13, 0.4751, 0.5876], ["Al", 0.4503, 0.2721, 0.8717], ["Al", 0.2342, 0.0321, 0.9687], ["N", 0.1747, 0.318, 0.5466], ["O", 0.3095, 0.5457, 0.9358], ["O", 0.1819, 0.0317, 0.2687], ["O", 0.0992, 0.0791, 0.648], ["N", 0.012, 0.5585, 0.1702], ["O", 0.3001, 0.0065, 0.4644], ["O", 0.5818, 0.9428, 0.3697], ["Al", 0.0494, 0.2191, 0.5852], ["Al", 0.1718, 0.2595, 0.9852], ["O", 0.1543, 0.4451, 0.7575], ["O", 0.32, 0.39, 0.1399], ["Al", 0.5891, 0.0626, 0.2598], ["Zr", 0.7897, 0.2994, 0.3748], ["Al", 0.7825, 0.4417, 0.881], ["Al", 0.9934, 0.5508, 0.3365], ["Zr", 0.4231, 0.8892, 0.439], ["Zr", 0.6449, 0.3779, 0.1268], ["O", 0.7751, 0.7547, 0.1904], ["O", 0.2657, 0.7796, 0.384]]}, "run_times": ["r²SCAN and HSE06 on the channel's crystal in our DFT code (4 atoms): 11 s on 16 vCPUs (Intel Xeon).", "melt, quench and vibrations of the glass with PET-MAD, 6 runs (122 atoms): 2,554 to 2,665 s each on 4 vCPUs (AMD EPYC).", "r²SCAN relaxation of the glass in our DFT code, 6 runs (122 atoms): 115 to 336 s each on 16 vCPUs (AMD EPYC, Intel Xeon).", "levels of the glass in our DFT code, once with HSE06 and twice with dielectric-dependent PBE0, 6 runs (122 atoms): 195 to 319 s each on 16 vCPUs (AMD EPYC, Intel Xeon).", "melt and quench of the insulator on the channel with PET-MAD, 10 runs (305 atoms): 1,423 to 2,037 s each on 16 vCPUs (AMD EPYC).", "r²SCAN relaxation of the stack in our DFT code, 10 runs (395 atoms): 333 to 900 s each on 16 vCPUs (AMD EPYC, Intel Xeon)."]}